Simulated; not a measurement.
{"material": "amorphous Al₅₀Si₂₅Y₂₅ oxide", "family": "silicate, aluminate and oxynitride glasses", "design": {"Al": 50, "Mg": 0, "Sr": 0, "La": 0, "Y": 25, "Sc": 0, "Ta": 0, "Ti": 0, "nitrogen": 0}, "nominal_atomic_percent": {"Al": 19.05, "Si": 9.52, "Y": 9.52, "O": 61.91}, "method": "A learned potential (a NEP fitted to r²SCAN) cooled 16 melts of about 399 atoms from 3500 K at 7 K/ps in LAMMPS. Anions were kept from pairing in the melts, and any percentage of N in the name is of the anions. The densities and neighbours are the potential's, at 300 K, over the 16 that stayed amorphous. The mean coordination counts the anions around a cation, which lie within 2.4 Å of Al, 2.1 Å of Si and 3 Å of Y. The neighbours are counted in the same way. The rest are means over small cells, which the potential quenched faster. r²SCAN in the DFT code relaxed the atoms without spin, in a cell whose volume the potential had set, and HSE06 was run on the result. A gap lies between a cell's highest filled and lowest empty levels at Γ, so tail and defect states count. The formation energy is from the elements' crystals and O₂ and N₂ molecules, with no correction. The quench is many orders of magnitude faster than any real melt's, and the glass has no hydrogen or pores, so a deposited film may be denser or lighter. This composition may crystallise or unmix when it is really melted.", "check_against_measurements": {"summary": "This method's density was compared with 56 measurements on bulk silicate, aluminate and oxynitride glasses, of which 23 were new after the potential's last refit. It was 4% low on average and 11% low at worst, in the only glass with Ta, and a change between two glasses was off by 3.7% (root mean square). Only one glass had Ti, and every one with nitrogen also had Mg, Sr, Sc, Y or La. The number density is the same quantity over the known mean mass, so it has the same errors. No deposited film was compared, and nor was any gap, formation energy or coordination number.", "properties": {"density": {"bar": "met", "least_change_taken_as_resolved": "8%"}, "number density": {"bar": "met", "least_change_taken_as_resolved": "8%"}}}, "density_g_per_cm3": {"mean": 3.389, "standard_error": 0.015}, "atoms_per_nm3": {"mean": 77.948, "standard_error": 0.343}, "mean_coordination": {"mean": 4.82, "standard_error": 0.014}, "formation_energy_ev_per_atom": {"mean": -3.254, "standard_error": 0.011}, "r2scan_gap_ev": {"mean": 4.505, "standard_error": 0.053}, "hse06_gap_ev": {"mean": 5.577, "standard_error": 0.049}, "each_glass_density_g_per_cm3": [3.467, 3.458, 3.295, 3.394, 3.384, 3.489, 3.389, 3.416, 3.394, 3.406, 3.403, 3.358, 3.297, 3.277, 3.415, 3.386], "neighbours": {"Al": {"O": {"number": 4.305, "distance_angstrom": 1.806}}, "Si": {"O": {"number": 4.008, "distance_angstrom": 1.635}}, "Y": {"O": {"number": 6.661, "distance_angstrom": 2.382}}}, "small_cells": {"asked": 6, "relaxed": 6, "with_hse06": 6, "whose_relaxation_ended_early": 0, "with_crystalline_order": 0}, "run_times": ["a learned potential's quench at 7 K/ps in LAMMPS, 4 melts to a run, 4 runs (399 atoms): 3,220 to 3,282 s each on 4 vCPUs (AMD EPYC).", "a learned potential's quench of 6 small cells in LAMMPS (79 atoms): 256 s on 4 vCPUs (AMD EPYC).", "r²SCAN relaxation, 6 runs (76 to 81 atoms): 17 to 23 s each on 16 vCPUs (AMD EPYC).", "r²SCAN single point, 6 runs (76 to 81 atoms): 6 to 8 s each on 16 vCPUs (AMD EPYC).", "HSE06 single point, 6 runs (76 to 81 atoms): 11 to 29 s each on 16 vCPUs (AMD EPYC)."]}